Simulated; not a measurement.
{"molecule": "SiH(NHMe)", "what": "The cross section and rate for the ionisation of hydrido(methylamido)silicon by electrons, with its polarisability, in the gas", "formula": "CH5NSi", "ligands": {"NHMe": "methylamido"}, "about": "Each species is calculated as one molecule in vacuum, in its lowest form found. Molecules are chosen to fill series, and some have never been made.", "series": ["The ions of MH(NHMe), in the gas", "The ions of Si(NHMe)X, in the gas", "The ions of SiHX, in the gas", "The ions of SiHₙ(NHMe), in the gas"], "method": {"structure": "The lowest form found of the neutral, a singlet, from starts that the learned potential OrbMol-v2 proposed. It was relaxed in ωB97X-D3(BJ), in PySCF.", "cross_section": "The binary-encounter-Bethe (BEB) model of Kim and Rudd (Phys. Rev. A 50, 3954), a formula with no fitted constant, on the binding and kinetic energies of Hartree–Fock orbitals from PySCF 2.15.1. Those are in def2-TZVP. The level with the largest share (96%) of the orbital that ωB97X-D3(BJ)'s ion lacks is moved to ωB97M-V's vertical ionisation energy, as is any that lies above that, and the others keep Hartree–Fock's energies, which are often too deep. The rates depend strongly on those levels, so they're rougher than the peak. It's the total over all the ions that a collision gives, but leaves out excitation followed by autoionisation. Orbitals of like energies are listed together. Atoms beyond Ne have that basis uncontracted, and SBKJC core potentials, after Huo and Kim (Chem. Phys. Lett. 319, 576). Ionisation from those cores is left out.", "on_G₀W₀'s_levels": "The same sum, on ωB97X-D3(BJ)'s orbitals in that basis, with their binding energies from PySCF's G₀W₀ (density-fitted, by analytic continuation), and with no level moved. Each estimates a band of the photoelectron spectrum, without spin–orbit coupling, though beyond about 20 eV a real band often breaks up into satellites. Levels that DFT puts deeper than 40 eV only keep DFT's energies, and are marked so. A level's make-up is Löwdin's, in the free atoms' orbitals.", "dipole_and_polarisability": "ωB97M-V without its VV10 term, in PySCF, with all electrons in x2c-TZVPPall and diffuse functions. The polarisability is the electronic part alone, from the dipole in small static fields."}, "checks_against_measurements": ["On 13 measured peak cross sections of main-group molecules (etchants, CO2 and halides of Si, Ga, Ge and Sn), BEB on Hartree–Fock's levels is off by a mean of 1.54 Å² (20.6%), and it misses the limits that were set beforehand (20% in values, 50% in their differences, and 85% of those with the right sign). Its mean signed error is -9.8%, and its largest is 3.71 Å². Its differences between related molecules are 38% off, and 10 of the 11 that are clearly not zero have the right sign. On those 13, BEB on G₀W₀'s levels is off by 22.7%, and misses the limits too. On 7 more (alcohols, oxides of nitrogen and C2H2), which are too few to judge, the two are off by 12.5% and 20.6%, or 16.1% and 19.5% with a rough value for SiMe4.", "The rates, and the cross sections away from the peak, aren't checked.", "On 240 measured photoelectron bands up to 20 eV, of 50 small closed-shell molecules with no metal (matched in order), G₀W₀ is off by a mean of 0.24 eV (1.6%) and at most 1.0 eV, which passes the limit of 3% that was set beforehand. On 58 measured first bands of closed shells, many with heavy atoms, G₀W₀ is off by a mean of 0.15 eV (1.3%) and at most 0.5 eV, which passes the limit of 3% that was set beforehand. Radicals' aren't checked.", "On 16 measured polarisabilities (of hydrides, halides, three metallocenes and OsO4), ωB97M-V is off by a mean of 0.31 Å³ (3.6%), which passes the limit of 6% that was set beforehand, as do its trends. It had no case like this one, so this counts as unchecked."], "vertical_ionisation_energy_eV": {"ωB97M-V": 8.68, "PBE0-D3(BJ)": 8.52, "r²SCAN-D4": 8.41, "B2GP-PLYP-D3(BJ)": 8.55, "CCSD(T)": 8.68}, "Hartree–Fock_orbitals_[binding_eV,kinetic_eV,electrons]": [[8.7, 13.4, 2, "moved to the ionisation energy"], [10.9, 36.8, 2], [13.2, 27.6, 2], [14.9, 28.3, 2], [16.3, 27.0, 2], [17.2, 30.9, 2], [19.2, 27.9, 2], [24.8, 37.5, 2], [32.2, 47.4, 2], [306.3, 435.9, 2], [423.4, 601.9, 2]], "BEB_cross_section_Å²": {"10 eV": 0.394, "12 eV": 1.08, "15 eV": 2.18, "20 eV": 4.16, "30 eV": 6.9, "50 eV": 8.86, "70 eV": 9.09, "100 eV": 8.62, "200 eV": 6.6, "500 eV": 3.77, "1000 eV": 2.26}, "its_peak": {"eV": 66, "Å²": 9.1}, "BEB_rate_coefficient_for_Maxwellian_electrons_m³_per_s": {"kT = 2 eV": {"value": 5.1e-16, "with_the_methods'_highest_and_lowest_ionisation_energies": [5.1e-16, 6e-16]}, "kT = 3 eV": {"value": 3.2e-15, "with_the_methods'_highest_and_lowest_ionisation_energies": [3.2e-15, 3.6e-15]}, "kT = 5 eV": {"value": 1.7e-14, "with_the_methods'_highest_and_lowest_ionisation_energies": [1.7e-14, 1.8e-14]}, "kT = 10 eV": {"value": 7.3e-14, "with_the_methods'_highest_and_lowest_ionisation_energies": [7.3e-14, 7.6e-14]}}, "on_G₀W₀'s_levels": {"G₀W₀_levels_[binding_eV,kinetic_eV,electrons,make-up]": [[8.8, 14.2, 2, "53% Si 3p, 29% Si 3s"], [10.2, 37.1, 2, "68% N 2p"], [12.5, 29.4, 2, "36% H 1s, 24% N 2p"], [14.2, 28.4, 2, "40% C 2p, 37% H 1s"], [15.4, 27.5, 2, "52% C 2p, 28% H 1s"], [16.1, 31.7, 2, "33% N 2p, 26% C 2p"], [17.7, 27.3, 2, "50% N 2p"], [22.3, 38.5, 2, "33% H 1s, 33% C 2s"], [27.7, 48.1, 2, "51% N 2s"], [280.3, 435.5, 2, "99% C 1s", "DFT's"], [392.3, 601.4, 2, "100% N 1s", "DFT's"]], "BEB_cross_section_Å²": {"10 eV": 0.333, "12 eV": 1.08, "15 eV": 2.31, "20 eV": 4.54, "30 eV": 7.5, "50 eV": 9.56, "70 eV": 9.77, "100 eV": 9.24, "200 eV": 7.06, "500 eV": 4.02, "1000 eV": 2.41}, "its_peak": {"eV": 64, "Å²": 9.79}, "BEB_rate_coefficient_for_Maxwellian_electrons_m³_per_s": {"kT = 2 eV": 5.1e-16, "kT = 3 eV": 3.3e-15, "kT = 5 eV": 1.8e-14, "kT = 10 eV": 7.9e-14}, "agreement": "Its first level, at 8.80 eV, is 1% above ωB97M-V's vertical ionisation energy. Its peak is 8% above that on Hartree–Fock's levels, and its rate at kT = 3 eV is 4% above theirs."}, "in_ωB97M-V": {"dipole_moment_D": 2.05, "mean_polarisability_Å³": 8.4}, "atoms_in_ωB97X-D3(BJ)_Å": "Si 0.000 0.000 0.000; H -0.603 0.208 1.388; C -0.670 1.768 -2.070; N -0.795 1.345 -0.682; H -1.635 1.744 -2.585; H 0.010 1.089 -2.588; H -0.263 2.781 -2.145; H -1.411 1.930 -0.138", "run_times": ["ωB97X-D3(BJ) relaxations of a neutral species, with its vibrations, and its single points in four functionals and with spin–orbit coupling, and its ions at that structure, its Hartree–Fock orbitals and its dipole in small fields, in PySCF (8 atoms): 190 s on 4 vCPUs (AMD EPYC).", "ωB97X-D3(BJ) single points of a neutral and its cation, with the neutral's Hartree–Fock orbitals and G0W0 levels, in PySCF (8 atoms): 26 s on 4 vCPUs (Intel Xeon)."]}